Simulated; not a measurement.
{"formula": "LiAmSiO4", "space_group": "P2_1/c", "property": "altermagnetism and spin splitting", "method": {"name": "r²SCAN", "program": "dft", "known_error": "Its classing of a given order agreed with a second analysis for all 137 antiferromagnets in our tests, and r²SCAN overstated the largest splitting by 40% in the one metal that we set against photoemission (Yang et al., arXiv:2405.12575)."}, "notes": ["These values belong to the calculated collinear order, which may well not be the real one, and another order would have others.", "In the calculated order, spins are opposed in all of the Am–Am pairs at 3.78 Å and in none at 3.87 Å. The real crystal's pattern can be another.", "The remaining notes are on the crystal's structure and ground state.", "Nearly all the compounds of Am from which the hull is built are copies of like elements' compounds, so a missing competing phase is likelier than usual.", "A partly filled 5f shell has several states in r²SCAN, and a calculation can end in one that is up to 0.1 eV per atom above the lowest, with another gap and another ranking of the magnetic orders. In our tests against measurement, r²SCAN bound trivalent americium too weakly, by about 0.8 eV for each Am atom, and tetravalent by 0.4. So it can make americium divalent where it really isn't.", "The moments on americium are the spins alone, without the orbital moment. In trivalent americium, the usual kind, the orbital moment cancels the spin, so americium may really have no moment.", "r²SCAN puts the filled 5f levels of americium too high and the empty ones too low, so the real gap may be much wider than r²SCAN's, as it was by 1.5 to 2 eV in our tests of three dioxides.", "The ground state's two gaps alone don't show whether spin–orbit coupling has inverted the bands.", "With spin–orbit coupling a gap in r²SCAN is usually too narrow, unless the bands are inverted, so it needn't be nearer the real one than the gap without.", "r²SCAN can choose the wrong magnetic order, or give one to a crystal that really has none."], "caution": "Some of these results are doubtful; see the notes after them.", "values": {"is_altermagnet": true, "largest_spin_moment_within_a_sphere_μB": 5.45, "wave_type": "d", "mean_splitting_in_the_top_1_eV_of_filled_states_eV": 0.003, "mean_splitting_in_the_bottom_1_eV_of_empty_states_eV": 0.004, "largest_splitting_in_those_filled_states_eV": 0.025, "is_clearly_below_other_sorts_of_order": false, "best_other_order_less_best_altermagnet_meV_per_magnetic_atom": 0.1}, "structure": {"cell": {"a": 5.542, "b": 6.289, "c": 11.079, "beta": 112.52}, "sites": [["Li", "4e", 0.0698, 0.1341, 0.4281], ["Am", "4e", 0.4482, 0.6231, 0.6485], ["Si", "4e", 0.0875, 0.6529, 0.3572], ["O", "4e", 0.1715, 0.6614, 0.9685], ["O", "4e", 0.2154, 0.065, 0.9417], ["O", "4e", 0.2276, 0.1406, 0.2204], ["O", "4e", 0.2271, 0.6611, 0.2507]], "relaxed_in": "r²SCAN", "starting_structure": "a guess, made by putting other elements into another crystal's structure, with its cell estimated from like compounds, by learned potentials and a fit to DFT's volumes"}, "ground_state": {"method": "r²SCAN", "program": "dft", "energy_above_hull_meV_per_atom": 12, "magnetic_order": "antiferromagnetic"}, "notes_on_the_results": {"notes": ["It is an altermagnet, of d-wave type. No translation or inversion takes one spin's atoms to the other's, but a twofold screw rotation does. So the two spins' bands are split, with a sign that changes across two surfaces through Γ. Of the orders that were searched, the best that isn't an altermagnet lies within 1 meV per Am of it, which is too close to rank. That compares the best order of each sort on the structure and k-points of the search's rougher runs, and so leaves out what each gains by relaxing. An order that alternates from cell to cell is no altermagnet. For each of the 7 distinct ways to double the cell, the one that is most like this order was also run, with no atom moved from this order's own relaxed structure. The lowest of those, which alternates across the (001) planes, lies within 1 meV per Am of it, which is too close to rank. The energy that is given for the best other order counts the lowest of the doubled cells too.", "The splittings leave out spin–orbit coupling, and are between each band and the same band of the other spin at its k-point. A mean splitting is over a mesh of 251 k-points that is skewed to keep off the planes where symmetry allows no splitting. The largest splitting found in the top 1 eV of the filled states is 0.025 eV, between −0.94 and −0.91 eV from the valence top, at a point near k = (0.21, 0.25, −0.09). Bands are paired in order of energy, which understates a splitting where they cross. Here k is in the reciprocal axes of the conventional cell."]}, "run_times": {"this_property": ["r²SCAN single point with band energies (28 atoms, 108 k-points, bands at 125 k-points, spin-polarised): 3.7 min on 16 vCPUs (Intel Xeon).", "r²SCAN single point, 8 runs (spin-polarised): from 86 s (28 atoms, 64 k-points) to 2.8 min (56 atoms, 32 k-points) on 16 vCPUs (Intel Xeon), summing to 18 min.", "Together these used 5.7 vCPU-hours."]}}